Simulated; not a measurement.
{"series": "A free film of ZrO2 with faces that come from the fluorite cube's {111}, 2 layers of cations thick, at its crystal's own lattice, bare", "what_changes": "the phase and its face", "about": "These values are gathered from the members' own records, and the series may have further members that aren't given here. A pair of members is compared in the methods that have both. The methods disagree on it if two put it in opposite orders, each by more than any stated margin, and it's otherwise too close to tell if one is within that margin. Signs are counted likewise. A percentage is null where the mean size is within the margin. Agreement between methods doesn't show that they're right.", "quantities": [{"quantity": "the mean surface energy of its two faces, in J/m²", "methods_and_checks": ["Single points, in VASP unless another code is named, on r²SCAN+rVV10 structures that the learned potential PET-MAD searched, at 0 K with static nuclei. One-shot HSE06 is HSE06's energy and levels on r²SCAN+rVV10's orbitals, without self-consistency. r²SCAN+rVV10's bare surface energies, as means over Wulff shapes, against 17 measured on oxides, nearly all by calorimetry on powders: 28% off on average (our mark is 25%), and 7 are too large in size; the changes between them are 79% off (mark 50%), and 37 of 49 go the right way. This missed our marks. The measurements disagree too: monoclinic ZrO2 has 3.45 J/m² by its heat of solution (Radha et al., 2009), and 1.93 by that of adsorbing water (Drazin and Castro, 2015). r²SCAN+rVV10's shifts of the outer atoms, against 18 from diffraction on TiO2, Al2O3, MgO and ZnO: 64% off on average (our mark is 40%), and 12 are too large in size; 16 of 18 have the right sign. This missed our marks. A search with twice the effort, from another seed, found a lower form, by over 0.02 J/m², in 0 of 40 bare films that keep their phase. The largest gain was 0.00 J/m², or 0% of their mean surface energy. The records give the forms so found, but a film with no such start may have missed as much."], "members": [{"member": "antipolar orthorhombic (Pbca), (211)", "note": "A film that we count as having left this phase is 0.06 J/m² lower in r²SCAN+rVV10.", "r²SCAN+rVV10": 1.465, "r²SCAN": 1.239, "PBEsol": 1.189, "LDA": 1.429, "one-shot HSE06": 1.145}, {"member": "cubic (Fm-3m), (111)", "note": "It keeps its phase only while its symmetry is held.", "r²SCAN+rVV10": 1.229, "r²SCAN": 1.006, "PBEsol": 0.99, "LDA": 1.231, "one-shot HSE06": 0.937, "HSE06": 0.939}, {"member": "cubic P-43m (the rhombohedral R3m phase before any strain), (111)", "note": "It has left its phase, as it was cut. Its cut leaves two unlike faces."}, {"member": "monoclinic (P2₁/c), (-111)", "r²SCAN+rVV10": 1.321, "r²SCAN": 1.112, "PBEsol": 1.056, "LDA": 1.267, "one-shot HSE06": 1.017, "HSE06": 1.016}, {"member": "monoclinic (P2₁/c), (111)", "r²SCAN+rVV10": 1.52, "r²SCAN": 1.313, "PBEsol": 1.257, "LDA": 1.493, "one-shot HSE06": 1.221, "HSE06": 1.221}, {"member": "non-polar orthorhombic (Pbcn), (111)", "note": "A film that we count as having left this phase is 0.10 J/m² lower in r²SCAN+rVV10. ZrO2's free Pbcn crystal isn't quite a minimum in r²SCAN+rVV10. ", "r²SCAN+rVV10": 1.487, "r²SCAN": 1.288, "PBEsol": 1.204, "LDA": 1.418, "one-shot HSE06": 1.192, "HSE06": 1.191}, {"member": "polar orthorhombic (Pca2₁), (111)", "note": "Its faces have over 11 μC/cm² of uncancelled charge. Its polar shift is only rough, and can be off by up to 40% of the crystal's. It's taken from its middle cations' bonded anions alone, as the film is too thin or too rearranged for their whole cages."}, {"member": "tetragonal (P4₂/nmc), (101)", "r²SCAN+rVV10": 1.393, "r²SCAN": 1.182, "PBEsol": 1.139, "LDA": 1.363, "one-shot HSE06": 1.107, "HSE06": 1.105}], "agreement": {"margin": 0.02, "all methods": {"on_each_member's_sign": {"agree": 6, "disagree": 0}, "on_each_pair's_order": {"agree": 14, "disagree": 0, "too_close_to_tell": 1}}, "r²SCAN against r²SCAN+rVV10": {"on_each_member's_sign": {"agree": 6, "disagree": 0}, "on_each_pair's_order": {"agree": 15, "disagree": 0}, "mean_difference": -0.213, "mean_absolute_difference_as_percent_of_the_mean_size": 15.2, "mean_absolute_difference_in_changes_between_members_as_percent_of_their_mean_size": 9.1}, "PBEsol against r²SCAN+rVV10": {"on_each_member's_sign": {"agree": 6, "disagree": 0}, "on_each_pair's_order": {"agree": 14, "disagree": 0, "too_close_to_tell": 1}, "mean_difference": -0.263, "mean_absolute_difference_as_percent_of_the_mean_size": 18.8, "mean_absolute_difference_in_changes_between_members_as_percent_of_their_mean_size": 14.2}, "LDA against r²SCAN+rVV10": {"on_each_member's_sign": {"agree": 6, "disagree": 0}, "on_each_pair's_order": {"agree": 14, "disagree": 0, "too_close_to_tell": 1}, "mean_difference": -0.0357, "mean_absolute_difference_as_percent_of_the_mean_size": 2.6, "mean_absolute_difference_in_changes_between_members_as_percent_of_their_mean_size": 21.8}, "one-shot HSE06 against r²SCAN+rVV10": {"on_each_member's_sign": {"agree": 6, "disagree": 0}, "on_each_pair's_order": {"agree": 15, "disagree": 0}, "mean_difference": -0.299, "mean_absolute_difference_as_percent_of_the_mean_size": 21.3, "mean_absolute_difference_in_changes_between_members_as_percent_of_their_mean_size": 10.4}, "HSE06 against r²SCAN+rVV10": {"on_each_member's_sign": {"agree": 5, "disagree": 0}, "on_each_pair's_order": {"agree": 10, "disagree": 0}, "mean_difference": -0.296, "mean_absolute_difference_as_percent_of_the_mean_size": 21.3, "mean_absolute_difference_in_changes_between_members_as_percent_of_their_mean_size": 5.7}}}, {"quantity": "the film's energy over the compound's usual crystal, in meV per cation", "methods_and_checks": ["Single points, in VASP unless another code is named, on r²SCAN+rVV10 structures that the learned potential PET-MAD searched, at 0 K with static nuclei. One-shot HSE06 is HSE06's energy and levels on r²SCAN+rVV10's orbitals, without self-consistency. r²SCAN+rVV10's bare surface energies, as means over Wulff shapes, against 17 measured on oxides, nearly all by calorimetry on powders: 28% off on average (our mark is 25%), and 7 are too large in size; the changes between them are 79% off (mark 50%), and 37 of 49 go the right way. This missed our marks. The measurements disagree too: monoclinic ZrO2 has 3.45 J/m² by its heat of solution (Radha et al., 2009), and 1.93 by that of adsorbing water (Drazin and Castro, 2015). r²SCAN+rVV10's shifts of the outer atoms, against 18 from diffraction on TiO2, Al2O3, MgO and ZnO: 64% off on average (our mark is 40%), and 12 are too large in size; 16 of 18 have the right sign. This missed our marks. A search with twice the effort, from another seed, found a lower form, by over 0.02 J/m², in 0 of 40 bare films that keep their phase. The largest gain was 0.00 J/m², or 0% of their mean surface energy. The records give the forms so found, but a film with no such start may have missed as much."], "members": [{"member": "antipolar orthorhombic (Pbca), (211)", "note": "A film that we count as having left this phase is 0.06 J/m² lower in r²SCAN+rVV10.", "r²SCAN+rVV10": 1061.6, "r²SCAN": 920.1, "PBEsol": 886.0, "LDA": 1041.6, "one-shot HSE06": 867.7}, {"member": "cubic (Fm-3m), (111)", "note": "It keeps its phase only while its symmetry is held.", "r²SCAN+rVV10": 995.2, "r²SCAN": 869.4, "PBEsol": 833.6, "LDA": 953.2, "one-shot HSE06": 828.1, "HSE06": 824.9}, {"member": "cubic P-43m (the rhombohedral R3m phase before any strain), (111)", "note": "It has left its phase, as it was cut. Its cut leaves two unlike faces.", "r²SCAN+rVV10": 1024.5, "r²SCAN": 895.6, "PBEsol": 863.4, "LDA": 991.2, "one-shot HSE06": 857.7, "HSE06": 854.8}, {"member": "monoclinic (P2₁/c), (-111)", "r²SCAN+rVV10": 914.5, "r²SCAN": 769.8, "PBEsol": 731.5, "LDA": 877.4, "one-shot HSE06": 704.0, "HSE06": 703.4}, {"member": "monoclinic (P2₁/c), (111)", "r²SCAN+rVV10": 1171.8, "r²SCAN": 1012.3, "PBEsol": 969.0, "LDA": 1151.4, "one-shot HSE06": 941.8, "HSE06": 941.3}, {"member": "non-polar orthorhombic (Pbcn), (111)", "note": "A film that we count as having left this phase is 0.10 J/m² lower in r²SCAN+rVV10. ZrO2's free Pbcn crystal isn't quite a minimum in r²SCAN+rVV10. ", "r²SCAN+rVV10": 1260.7, "r²SCAN": 1095.0, "PBEsol": 1065.3, "LDA": 1265.0, "one-shot HSE06": 1004.8, "HSE06": 1007.8}, {"member": "polar orthorhombic (Pca2₁), (111)", "note": "Its faces have over 11 μC/cm² of uncancelled charge. Its polar shift is only rough, and can be off by up to 40% of the crystal's. It's taken from its middle cations' bonded anions alone, as the film is too thin or too rearranged for their whole cages.", "r²SCAN+rVV10": 1071.8, "r²SCAN": 928.3, "PBEsol": 888.2, "LDA": 1045.9, "one-shot HSE06": 870.5, "HSE06": 870.0}, {"member": "tetragonal (P4₂/nmc), (101)", "r²SCAN+rVV10": 1049.6, "r²SCAN": 918.2, "PBEsol": 887.1, "LDA": 1021.7, "one-shot HSE06": 882.1, "HSE06": 879.7}], "agreement": {"margin": 3.0, "all methods": {"on_each_member's_sign": {"agree": 8, "disagree": 0}, "on_each_pair's_order": {"agree": 25, "disagree": 2, "too_close_to_tell": 1}}, "r²SCAN against r²SCAN+rVV10": {"on_each_member's_sign": {"agree": 8, "disagree": 0}, "on_each_pair's_order": {"agree": 27, "disagree": 0, "too_close_to_tell": 1}, "mean_difference": -143.0, "mean_absolute_difference_as_percent_of_the_mean_size": 13.3, "mean_absolute_difference_in_changes_between_members_as_percent_of_their_mean_size": 13.7}, "PBEsol against r²SCAN+rVV10": {"on_each_member's_sign": {"agree": 8, "disagree": 0}, "on_each_pair's_order": {"agree": 25, "disagree": 0, "too_close_to_tell": 3}, "mean_difference": -178.0, "mean_absolute_difference_as_percent_of_the_mean_size": 16.7, "mean_absolute_difference_in_changes_between_members_as_percent_of_their_mean_size": 15.4}, "LDA against r²SCAN+rVV10": {"on_each_member's_sign": {"agree": 8, "disagree": 0}, "on_each_pair's_order": {"agree": 28, "disagree": 0}, "mean_difference": -25.3, "mean_absolute_difference_as_percent_of_the_mean_size": 2.5, "mean_absolute_difference_in_changes_between_members_as_percent_of_their_mean_size": 13.0}, "one-shot HSE06 against r²SCAN+rVV10": {"on_each_member's_sign": {"agree": 8, "disagree": 0}, "on_each_pair's_order": {"agree": 25, "disagree": 2, "too_close_to_tell": 1}, "mean_difference": -199.0, "mean_absolute_difference_as_percent_of_the_mean_size": 18.6, "mean_absolute_difference_in_changes_between_members_as_percent_of_their_mean_size": 31.1}, "HSE06 against r²SCAN+rVV10": {"on_each_member's_sign": {"agree": 7, "disagree": 0}, "on_each_pair's_order": {"agree": 20, "disagree": 1}, "mean_difference": -201.0, "mean_absolute_difference_as_percent_of_the_mean_size": 18.8, "mean_absolute_difference_in_changes_between_members_as_percent_of_their_mean_size": 28.6}}}, {"quantity": "the film's gap, in eV", "methods_and_checks": ["Single points, in VASP unless another code is named, on r²SCAN+rVV10 structures that the learned potential PET-MAD searched, at 0 K with static nuclei. One-shot HSE06 is HSE06's energy and levels on r²SCAN+rVV10's orbitals, without self-consistency. The crystals' ionisation energies in HSE06, one-shot or self-consistent, against 9 from photoemission on oxides and GaN: 7% off on average (our mark is 10%), and 3 are too large in size; the changes between them are 71% off (mark 50%), and 24 of 27 go the right way. This missed our marks. A search with twice the effort, from another seed, found a lower form, by over 0.02 J/m², in 0 of 40 bare films that keep their phase. The largest gain was 0.00 J/m², or 0% of their mean surface energy. The records give the forms so found, but a film with no such start may have missed as much. One-shot gaps are wider than self-consistent ones by 10% in TiO2, 32% in CeO2, and within 5% of them in our other compounds that had both."], "members": [{"member": "antipolar orthorhombic (Pbca), (211)", "note": "A film that we count as having left this phase is 0.06 J/m² lower in r²SCAN+rVV10.", "r²SCAN+rVV10": 3.99, "one-shot HSE06": 5.19}, {"member": "cubic (Fm-3m), (111)", "note": "It keeps its phase only while its symmetry is held.", "r²SCAN+rVV10": 4.46, "one-shot HSE06": 5.67, "HSE06": 5.57}, {"member": "cubic P-43m (the rhombohedral R3m phase before any strain), (111)", "note": "It has left its phase, as it was cut. Its cut leaves two unlike faces.", "r²SCAN+rVV10": 4.37, "one-shot HSE06": 5.6, "HSE06": 5.49}, {"member": "monoclinic (P2₁/c), (-111)", "r²SCAN+rVV10": 4.17, "one-shot HSE06": 5.37, "HSE06": 5.26}, {"member": "monoclinic (P2₁/c), (111)", "r²SCAN+rVV10": 4.39, "one-shot HSE06": 5.58, "HSE06": 5.47}, {"member": "non-polar orthorhombic (Pbcn), (111)", "note": "A film that we count as having left this phase is 0.10 J/m² lower in r²SCAN+rVV10. ZrO2's free Pbcn crystal isn't quite a minimum in r²SCAN+rVV10. ", "r²SCAN+rVV10": 4.44, "one-shot HSE06": 5.62, "HSE06": 5.49}, {"member": "polar orthorhombic (Pca2₁), (111)", "note": "Its faces have over 11 μC/cm² of uncancelled charge. Its polar shift is only rough, and can be off by up to 40% of the crystal's. It's taken from its middle cations' bonded anions alone, as the film is too thin or too rearranged for their whole cages.", "r²SCAN+rVV10": 4.16, "one-shot HSE06": 5.36, "HSE06": 5.24}, {"member": "tetragonal (P4₂/nmc), (101)", "r²SCAN+rVV10": 4.34, "one-shot HSE06": 5.58, "HSE06": 5.46}], "agreement": {"margin": 0.05, "all methods": {"on_each_member's_sign": {"agree": 8, "disagree": 0}, "on_each_pair's_order": {"agree": 20, "disagree": 0, "too_close_to_tell": 8}}, "one-shot HSE06 against r²SCAN+rVV10": {"on_each_member's_sign": {"agree": 8, "disagree": 0}, "on_each_pair's_order": {"agree": 20, "disagree": 0, "too_close_to_tell": 8}, "mean_difference": 1.21, "mean_absolute_difference_as_percent_of_the_mean_size": 28.1, "mean_absolute_difference_in_changes_between_members_as_percent_of_their_mean_size": 12.1}, "HSE06 against r²SCAN+rVV10": {"on_each_member's_sign": {"agree": 7, "disagree": 0}, "on_each_pair's_order": {"agree": 13, "disagree": 0, "too_close_to_tell": 8}, "mean_difference": 1.09, "mean_absolute_difference_as_percent_of_the_mean_size": 25.2, "mean_absolute_difference_in_changes_between_members_as_percent_of_their_mean_size": 21.5}}}, {"quantity": "the crystal's ionisation energy through the film's faces, as their mean, in eV", "methods_and_checks": ["Single points, in VASP unless another code is named, on r²SCAN+rVV10 structures that the learned potential PET-MAD searched, at 0 K with static nuclei. One-shot HSE06 is HSE06's energy and levels on r²SCAN+rVV10's orbitals, without self-consistency. The crystals' ionisation energies in HSE06, one-shot or self-consistent, against 9 from photoemission on oxides and GaN: 7% off on average (our mark is 10%), and 3 are too large in size; the changes between them are 71% off (mark 50%), and 24 of 27 go the right way. This missed our marks. A search with twice the effort, from another seed, found a lower form, by over 0.02 J/m², in 0 of 40 bare films that keep their phase. The largest gain was 0.00 J/m², or 0% of their mean surface energy. The records give the forms so found, but a film with no such start may have missed as much. One-shot gaps are wider than self-consistent ones by 10% in TiO2, 32% in CeO2, and within 5% of them in our other compounds that had both."], "members": [{"member": "antipolar orthorhombic (Pbca), (211)", "note": "A film that we count as having left this phase is 0.06 J/m² lower in r²SCAN+rVV10.", "r²SCAN+rVV10": 7.3, "one-shot HSE06": 8.06}, {"member": "cubic (Fm-3m), (111)", "note": "It keeps its phase only while its symmetry is held.", "r²SCAN+rVV10": 7.02, "one-shot HSE06": 7.72, "HSE06": 7.71}, {"member": "cubic P-43m (the rhombohedral R3m phase before any strain), (111)", "note": "It has left its phase, as it was cut. Its cut leaves two unlike faces."}, {"member": "monoclinic (P2₁/c), (-111)", "r²SCAN+rVV10": 6.97, "one-shot HSE06": 7.71, "HSE06": 7.67}, {"member": "monoclinic (P2₁/c), (111)", "r²SCAN+rVV10": 7.19, "one-shot HSE06": 7.93, "HSE06": 7.9}, {"member": "non-polar orthorhombic (Pbcn), (111)", "note": "A film that we count as having left this phase is 0.10 J/m² lower in r²SCAN+rVV10. ZrO2's free Pbcn crystal isn't quite a minimum in r²SCAN+rVV10. ", "r²SCAN+rVV10": 7.22, "one-shot HSE06": 7.98, "HSE06": 7.98}, {"member": "polar orthorhombic (Pca2₁), (111)", "note": "Its faces have over 11 μC/cm² of uncancelled charge. Its polar shift is only rough, and can be off by up to 40% of the crystal's. It's taken from its middle cations' bonded anions alone, as the film is too thin or too rearranged for their whole cages."}, {"member": "tetragonal (P4₂/nmc), (101)", "r²SCAN+rVV10": 7.61, "one-shot HSE06": 8.33, "HSE06": 8.31}], "agreement": {"margin": 0.05, "all methods": {"on_each_member's_sign": {"agree": 6, "disagree": 0}, "on_each_pair's_order": {"agree": 13, "disagree": 0, "too_close_to_tell": 2}}, "one-shot HSE06 against r²SCAN+rVV10": {"on_each_member's_sign": {"agree": 6, "disagree": 0}, "on_each_pair's_order": {"agree": 13, "disagree": 0, "too_close_to_tell": 2}, "mean_difference": 0.737, "mean_absolute_difference_as_percent_of_the_mean_size": 10.2, "mean_absolute_difference_in_changes_between_members_as_percent_of_their_mean_size": 10.3}, "HSE06 against r²SCAN+rVV10": {"on_each_member's_sign": {"agree": 5, "disagree": 0}, "on_each_pair's_order": {"agree": 8, "disagree": 0, "too_close_to_tell": 2}, "mean_difference": 0.712, "mean_absolute_difference_as_percent_of_the_mean_size": 9.9, "mean_absolute_difference_in_changes_between_members_as_percent_of_their_mean_size": 10.1}}}, {"quantity": "the mean surface stress, in N/m", "methods_and_checks": ["Single points, in VASP unless another code is named, on r²SCAN+rVV10 structures that the learned potential PET-MAD searched, at 0 K with static nuclei. One-shot HSE06 is HSE06's energy and levels on r²SCAN+rVV10's orbitals, without self-consistency. It hasn't been checked against measurements. A search with twice the effort, from another seed, found a lower form, by over 0.02 J/m², in 0 of 40 bare films that keep their phase. The largest gain was 0.00 J/m², or 0% of their mean surface energy. The records give the forms so found, but a film with no such start may have missed as much."], "members": [{"member": "antipolar orthorhombic (Pbca), (211)", "note": "A film that we count as having left this phase is 0.06 J/m² lower in r²SCAN+rVV10.", "r²SCAN+rVV10": 3.62}, {"member": "cubic (Fm-3m), (111)", "note": "It keeps its phase only while its symmetry is held.", "r²SCAN+rVV10": 5.2}, {"member": "cubic P-43m (the rhombohedral R3m phase before any strain), (111)", "note": "It has left its phase, as it was cut. Its cut leaves two unlike faces."}, {"member": "monoclinic (P2₁/c), (-111)", "r²SCAN+rVV10": 2.96}, {"member": "monoclinic (P2₁/c), (111)", "r²SCAN+rVV10": 3.41}, {"member": "non-polar orthorhombic (Pbcn), (111)", "note": "A film that we count as having left this phase is 0.10 J/m² lower in r²SCAN+rVV10. ZrO2's free Pbcn crystal isn't quite a minimum in r²SCAN+rVV10. ", "r²SCAN+rVV10": 1.9}, {"member": "polar orthorhombic (Pca2₁), (111)", "note": "Its faces have over 11 μC/cm² of uncancelled charge. Its polar shift is only rough, and can be off by up to 40% of the crystal's. It's taken from its middle cations' bonded anions alone, as the film is too thin or too rearranged for their whole cages."}, {"member": "tetragonal (P4₂/nmc), (101)", "r²SCAN+rVV10": 5.15}]}]}